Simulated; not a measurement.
{"formula": "RbCrGe2Cl8", "space_group": "P-3", "property": "refractive index and optical absorption", "method": {"name": "r²SCAN+U+rVV10 by independent particles, moved to HSE06's gap, without excitons, local fields, phonons or spin–orbit coupling", "program": "dft", "known_error": "We have no test on magnets, and in our tests on 54 other crystals with direct gaps over 1.2 eV, it missed the refractive index measured below the gap by 3% on average."}, "notes": ["In a magnet one shift for all transitions is crude, and those within an ion's own shell, which colour many such crystals, are missing.", "The onsets share the error of HSE06's gap. In our tests on 44 magnetic insulators of 3d metals, HSE06 missed the measured gap, mostly an edge of absorption, by 0.7 eV on average, and was usually too wide.", "Coordinates of k are in the reciprocal axes of the conventional cell.", "The remaining notes are on the crystal's structure and ground state.", "In our tests on five chlorides and bromides, the gap in r²SCAN with a U was up to 1.5 eV too narrow.", "r²SCAN+U+rVV10 can choose the wrong magnetic order, or give one to a crystal that really has none."], "caution": "The crystal's structure or ground state is in some doubt; see the notes after the results.", "structure": {"cell": {"a": 6.525, "c": 8.274}, "sites": [["Rb", "1a", 0, 0, 0], ["Cr", "1b", 0, 0, 0.5], ["Ge", "2d", "1/3", "2/3", 0.3373], ["Cl", "2d", "1/3", "2/3", 0.0646], ["Cl", "6g", 0.073, 0.3221, 0.6664]], "relaxed_in": "r²SCAN+U+rVV10 (U = 1 eV on Cr)", "starting_structure": "a calculated one from the Alexandria database"}, "values": {"refractive_index_at_long_wavelengths": 1.98, "electronic_permittivity": 3.92, "refractive_index_at_589_nm": 2.05, "refractive_index_at_589_nm_by_polarisation": {"across c": 2.07, "along c": 2.01}, "birefringence_at_long_wavelengths": 0.044, "birefringence_at_589_nm": 0.063, "abbe_number": 18, "onset_of_direct_absorption_at_1_per_μm_eV": 3.29, "onset_above_band_gap_eV": 0.16, "onset_of_direct_absorption_at_10_per_μm_eV": 4.31, "direct_absorption_at_589_nm_per_μm": 0, "efficiency_of_an_ideal_solar_cell_0.5_μm_thick_by_direct_absorption_percent": 1.8}, "ground_state": {"method": "r²SCAN+U+rVV10", "program": "dft", "energy_above_hull_meV_per_atom": 37, "magnetic_order": "ferromagnetic", "kind_of_order_is_decided_in_this_method": false}, "notes_on_the_results": {"notes": ["Every transition is moved up by 0.92 eV, which makes the least direct gap 3.27 eV, as in HSE06. The band gap in HSE06 is 3.13 eV, and without phonons nothing is absorbed between the two.", "The transition across r²SCAN+U+rVV10's least direct gap, at a point near k = (0.3, −0.24, 0.46), is forbidden or nearly so: its Kane energy 2|p|²/m is under 0.01 eV. The first transition at that point whose mean Kane energy is 1 eV or more lies 1.48 eV higher.", "The polarisations' onsets lie close together: their spread, from where one reaches 1 per μm to where all do, is 0.02 eV.", "Up to 10 eV, the mean ε₂, smoothed by 0.1 eV, has 6 peaks, of which the lowest in energy and the most prominent are 0.44 at 3.4 eV, 4.3 at 5.5 eV, 5.4 at 6.8 eV and 3.8 at 8.1 eV.", "Sunlight (AM1.5G) offers 1.3 mA/cm² above the band gap of 3.13 eV, of which a film 500 nm thick on a mirror, with no reflection at its front, absorbs 0.7 by direct transitions. With only the radiative loss of a perfect absorber with that gap, a film's efficiency would be 1.8%.", "The remaining notes are on the crystal's structure and ground state.", "The magnetic order is undecided, since the lowest states are too close to rank with confidence.", "The gap depends on the order: in r²SCAN+U+rVV10 and on the same k-points, another state, with opposed spins and no net moment, has a gap that is 0.11 eV wider."]}, "run_times": {"this_property": ["HSE06 single point with band energies (12 atoms, 24 k-points, bands at 1 k-point, spin-polarised): 32 s on 16 vCPUs (Intel Xeon).", "r²SCAN+U+rVV10 single point with independent-particle optics (12 atoms, 144 k-points, 116 bands, k·p interpolation between the k-points, spin-polarised): 42 s on 16 vCPUs (Intel Xeon).", "r²SCAN+U+rVV10 single point with independent-particle optics (12 atoms, 144 k-points, 1 k-point for the optics, 27 empty bands, spin-polarised): 39 s on 16 vCPUs (Intel Xeon).", "Together these used 30 vCPU-minutes."]}}